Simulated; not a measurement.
{"formula": "CeTaO4", "space_group": "P2_1/c", "property": "electronic permittivity and Born charges", "method": {"name": "HSE06 perturbation theory, with the ions held, on the structure from r²SCAN+U (U = 1 eV on Ce), in its magnetic order", "program": "dft", "known_error": "In our tests of HSE06 on 15 magnetic insulators, beside four in which it gave no value or didn't finish, the electronic permittivity was typically 6% from the measured one, and no crystal's mean error was much over 10%, except in two compounds of Eu, whose values were 20 and 51% too high."}, "notes": ["The indices and the reflectance, at normal incidence, hold well below the gap and above the vibrations, and the polarisability is by Clausius and Mossotti's relation. A single permittivity is a mean over directions, and the single index and the reflectance follow from the mean electronic permittivity. The principal indices are listed lowest first, and the birefringence is their spread.", "Tensors have x along a and y in the plane of a and b, and a Born tensor is that of the atom at its site's listed position, with a row for each direction of the field. An element's sites are numbered in the structure's order.", "The structure's stability wasn't tested in HSE06.", "The values leave out spin–orbit coupling.", "The remaining notes are on the crystal's structure and ground state.", "In our tests on UO₂, CeO₂ and CeF₃, the gap in r²SCAN+U was about 1 to 3 eV too narrow (against the measured gaps in Chen and Kaltsoyannis, J. Phys. Chem. C 126, 11426, 2022; Lukens et al., Chemical Science, 2023; and Itoh et al., Journal of Luminescence, 2009).", "r²SCAN+U can choose the wrong magnetic order, or give one to a crystal that really has none."], "caution": "Some of these results are doubtful; see the notes after them.", "values": {"electronic_permittivity": 4.46, "refractive_index": 2.11, "principal_refractive_indices": [2.079, 2.127, 2.128], "birefringence": 0.049, "reflectance_below_the_gap": 0.128, "electronic_polarisability_Å3_per_formula_unit": 10.3, "electronic_permittivity_tensor": [[4.33, 0, 0.04], [0, 4.52, 0], [0.04, 0, 4.52]], "born_charges_e": [{"site": "Ce", "mean": 4.24, "tensor": [[3.97, 0.39, -0.13], [0.04, 4.48, 0.12], [-0.08, -0.03, 4.26]]}, {"site": "Ta", "mean": 7.03, "tensor": [[6.82, -0.28, 0.2], [0.42, 6.91, -0.07], [0.13, 0.84, 7.35]]}, {"site": "O1", "mean": -2.82, "tensor": [[-3.41, -0.33, -0.22], [-0.45, -2.81, 0.28], [-0.15, 0.25, -2.23]]}, {"site": "O2", "mean": -2.69, "tensor": [[-2.31, -0.93, -0.14], [-1.01, -3.26, -0.53], [-0.15, -0.46, -2.48]]}, {"site": "O3", "mean": -2.89, "tensor": [[-1.51, -0.37, 0.68], [-0.3, -1.96, -0.26], [0.6, -0.03, -5.21]]}, {"site": "O4", "mean": -2.87, "tensor": [[-3.56, -1.6, -0.39], [-1.52, -3.36, -0.78], [-0.35, -0.74, -1.68]]}]}, "structure": {"cell": {"a": 7.667, "b": 5.524, "c": 7.77, "beta": 100.59}, "sites": [["Ce", "4e", 0.1531, 0.2272, 0.3974], ["Ta", "4e", 0.3344, 0.7326, 0.1915], ["O", "4e", 0.1175, 0.518, 0.1694], ["O", "4e", 0.1688, 0.5063, 0.6334], ["O", "4e", 0.3328, 0.658, 0.9456], ["O", "4e", 0.4446, 0.0851, 0.7937]], "relaxed_in": "r²SCAN+U (U = 1 eV on Ce)", "starting_structure": "a measured one from the Crystallography Open Database"}, "ground_state": {"method": "r²SCAN+U", "program": "dft", "energy_above_hull_meV_per_atom": 0, "magnetic_order": "ferromagnetic", "kind_of_order_is_decided_in_this_method": false}, "notes_on_the_results": {"notes": ["Where the gap without exact exchange is narrow or closed, as it is here, HSE06's electronic permittivity can be far off.", "The remaining notes are on the crystal's structure and ground state.", "The magnetic order is undecided, since the lowest states are too close to rank with confidence."]}, "run_times": {"this_property": ["HSE06 single point (24 atoms, 24 k-points, spin-polarised): 20 min on 16 vCPUs (AMD EPYC).", "HSE06 DFPT permittivity and Born charges with their ground state (24 atoms, 24 k-points, spin-polarised): 2.0 h on 32 vCPUs (AMD EPYC).", "Together these used 69 vCPU-hours."]}}